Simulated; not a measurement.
{"film": "amorphous InGaZnO₄ of low density (5.53 g/cm³)", "defect": "an oxygen vacancy", "series": "Oxygen vacancies in amorphous InGaZnO₄ of low density (5.53 g/cm³), from site to site", "method": "Plane-wave PAW DFT in our DFT code, at the one k-point (¼, ¼, ¼) and at the film's own fixed lattice. r²SCAN found the structures, with the middle of a smooth cutoff at 330 eV in the searches and then at 540 eV. HSE06, DD-PBE0 and HISS are single points at those structures, at 510 eV. DD-PBE0 has 1/ε∞ = 0.292 of exact exchange, by the film's calculated ε∞, and HISS is a double range-separated hybrid. An even number of electrons was relaxed without spin, and then tested for a lower magnetic state in r²SCAN, but in the hybrids only at saddles with a narrow gap. \"HSE06, relaxed\" is no single point, but has each structure converged again in HSE06. At each charge DFT relaxed starting structures about the site, and for a full shell that stayed there a learned potential proposed more. The lowest form at the site was taken, which needn't be the lowest in the cell. Where hops were searched, it then settled, step by step, into any lower minimum that it reaches with its electrons kept, either over less than 0.2 eV or, if that minimum is no hop away, by a way no higher than its lowest hop. Values are for the settled form unless they say otherwise. A vacancy lies at that O site of the perfect film which is left over when all O are matched to those by the least movement, so it can move while trapped electrons stay on some of the same metals. An ionised one often settles at another site, and its main level then includes that move. Annealing, which wasn't done, would let an ionised one find lower sites and the glass close up further about it, and so raise its levels. A formation energy has the Fermi level at the conduction edge, counts O from ½O₂ and H from ½H₂ at rest, and has Kumagai and Oba's correction for a charge's images. A level (q/q′) is the Fermi level at which those charges tie. Levels are counted from the same method's conduction edge in the perfect cell, with its atoms at rest, so a negative one is in the gap and a positive one in the band. That edge is at Γ, from a 2×2×2 mesh. Electrons that spread over more than a quarter of the atoms are the band's, and give no value. Atoms' shares and charges, lengths and harmonic wavenumbers are r²SCAN's. A free energy adds the ideal gas and three modes for each atom that comes or goes, and no other change in the film's vibrations or edges. To see whether the glass itself had relaxed, each full shell's form was undone, with any missing O put back in the best of up to 25 holes. A form one hop away wasn't, and may include such a gain. It's the end of one of the lowest few hops, and others may end lower. In, Ga and Zn count as bonded to O within 2.65, 2.35 and 2.5 Å, and to H within 2.45, 2.2 and 2.25. A bond to O is broken or made if it passes that by 0.15 Å on both sides. Coordinates are in Å from the O, the vacant site, the H or the middle of two H.", "film's_making": "The film is modelled by 8 cubic, periodic and stoichiometric cells of 168 atoms, with no surface and no hydrogen of their own. A learned potential cooled each from a melt, at 10 K/ps from 1,900 to 700 K, in a swollen box that it then released, which left it less dense, with wider voids. r²SCAN relaxed the cells to zero pressure, though a cube keeps a shear stress of about 1 GPa, and aged them: it put a vacancy (neutral, and +2) or a proton at each O, or a hydride beside each metal atom, relaxed, undid that and relaxed again, and kept any form that was over 0.04 eV lower with no O–O or metal–metal bond. A wider search can still find lower ones. A sputtered or ALD film isn't made so, and its structure may differ.", "known_errors": "At 34 sites r²SCAN's search was repeated with twice the effort and another seed. Of their 60 forms, 49 kept their energy within 0.05 eV. Seven came out lower, by up to 0.4 eV (about 30% of r²SCAN's gap), and four higher, by up to 0.75. Forms in five compositions were relaxed again in cells eight times as large, in r²SCAN at the lower cutoff and with no new search. Some bare vacancies then gave their electrons to the band, and fell by 0.4 to 1.5 eV (30% of r²SCAN's gap or more), so the small cell can hold forms that a film wouldn't. They were all three neutral ones whose filled level lay within 0.3 eV of the conduction edge, three of 13 from there to 0.7, and seven of nine at +1 within 0.6, but none of 13 deeper forms. With electrons kept at the defect, 39 levels moved by 0.05 eV (root mean square; 4% of that gap), and 81 formation energies by 0.06, but 20 others, in which more than five atoms move over 0.5 Å, by 0.18 (15%). At the same structures, 16 r²SCAN levels differed in VASP by 0.04 eV, and 40 formation energies by 0.07 (root mean squares; 3 and 5% of the gap). From each method's conduction edge, 29 levels lay on average 0.57 eV higher in r²SCAN than in the RPA with G₀W₀'s edge, and 0.40 higher in HSE06 (19 and 14% of G₀W₀'s gap). DD-PBE0's and HISS's differed from the RPA's by 2 and 5% of it (root mean squares), though their gaps are 17% wider. Where the ionised vacancy barely stays at its site, how far it settles depends on the search. ", "lab_check": "We found no measured thermodynamic level or formation energy of this defect in an amorphous film, so those and their trends with composition are unchecked. In crystalline ZnO, each method makes the vacancy deep, with no stable +1 charge, as is observed. Its filled level's depth there was 32% (1.0 eV) less than its absorption peak's energy in HSE06, which misses our bar of 0.8 eV, and 9 to 11% less in DD-PBE0 and HISS. With no bar set, 53 neutral vacancies' filled levels in amorphous InGaZnO₄ were compared with the mean optical depths of states in two sorts of transistor, which were put down to vacancies only by comparison with DFT. On average HSE06's were 17 and 31% too shallow, DD-PBE0's 36 and 13% too deep, and HISS's within 15%. HSE06's gap of amorphous InGaZnO₄ is 21% under measured ones, and DD-PBE0's and HISS's are 8 to 9% over.", "cell": {"atoms": "In24 Ga24 Zn24 O96", "side_Å": 13.14, "film's_density_g/cm³": 5.53}, "site": "cell 7, site 120 (In2Ga2), an O that was chosen at random, apart from its cell's others", "that_O_in_the_perfect_film": {"its_metals_(and_how_many_O_each_has)": "Ga at 1.89 Å (4 O), In at 2.11 Å (5 O), Ga at 2.28 Å (5 O), In at 2.30 Å (5 O)", "Bader_charge_e": -1.32, "electron's_potential_energy_over_the_mean_at_O_eV": -0.47, "atoms_within_3.5_Å_xyz": "O 0.00 0.00 0.00; Ga -0.24 -1.41 1.23; In -1.77 0.40 -1.08; Ga 1.80 -1.03 -0.95; In 1.19 1.96 0.16; O 1.09 -2.39 0.32; O 2.43 0.75 -0.91; O -1.78 2.31 -0.08; O 0.38 2.38 1.99; O -1.66 -1.97 -1.84; O -2.48 0.09 2.00; O -1.61 -2.65 0.81; O -0.15 -1.14 3.03; O 1.26 -1.59 -2.58; In -1.66 1.98 2.05"}, "cell's_gap_eV": {"r²SCAN": 1.52, "HSE06": 2.67, "DD-PBE0": 3.78, "HISS": 3.57, "HSE06, relaxed": 2.71}, "calculated_static_permittivity_in_the_correction": 11.0, "charges": [{"charge": "+2", "starting_structures": "28, of which 13 went to another place or bonding", "has_settled_at_another_O_site": {"its_metals_(and_how_many_O_each_has)": "Ga at 1.84 Å (5 O), Ga at 1.85 Å (6 O), Zn at 1.89 Å (4 O)", "Bader_charge_e": -1.3, "electron's_potential_energy_over_the_mean_at_O_eV": 0.47}, "from_the_chosen_site_Å": 4.6, "film's_change": {"furthest_move": "O by 2.64 Å", "move_over_0.5_Å": "4 O", "bonds_broken": "1 In–O, 3 Ga–O and 3 Zn–O", "bonds_made": "2 In–O, 3 Ga–O and 1 Zn–O"}, "atoms_within_3.5_Å_xyz": "O 0.83 1.42 0.48; Ga 1.77 0.11 -0.31; Zn -0.83 1.06 1.50; Ga -0.90 -0.97 -1.62; O 1.05 -1.18 -1.55; O -0.73 0.75 -2.31; O -2.12 1.40 0.16; O -2.13 -1.55 -0.33; O 2.52 -0.80 1.09; Ga -2.30 1.66 -1.66; O -0.05 -3.30 -0.38; O 2.92 0.64 -1.59; O -0.88 0.25 3.29", "formation_energy_eV": {"r²SCAN": 2.72, "HSE06": 2.96, "DD-PBE0": 3.95, "HISS": 3.94, "HSE06, relaxed": 3.05}, "of_which_the_images'_correction_in_r²SCAN_eV": 0.48, "formation_energy_at_the_chosen_site,_before_it_settles_eV": {"r²SCAN": 4.03, "HSE06": 4.34, "DD-PBE0": 5.33, "HISS": 5.38, "HSE06, relaxed": 4.38}}, {"charge": "+1", "starting_structures": "3, of which 2 gave electrons to the conduction band", "trapped_electrons": {"of_the_highest_filled_level": "In with 5 O has 20% (and gains 0.32 e), In with 4 O has 17% (and gains 0.33 e)", "closest_of_those_metals": "In–In at 3.14 Å, against 3.35 in the perfect film"}, "has_settled_at_another_O_site": {"its_metals_(and_how_many_O_each_has)": "In at 2.06 Å (5 O), In at 2.07 Å (5 O), In at 2.23 Å (6 O)", "Bader_charge_e": -1.29, "electron's_potential_energy_over_the_mean_at_O_eV": 0.14}, "from_the_chosen_site_Å": 3.19, "film's_change": {"furthest_move": "O by 2.57 Å", "move_over_0.5_Å": "2 O", "bonds_broken": "2 In–O, 1 Ga–O and 1 Zn–O", "bonds_made": "2 In–O and 1 Ga–O"}, "trapped_electrons'_Kohn–Sham_level_eV": {"r²SCAN": -1.06, "HSE06": -1.73, "DD-PBE0": -2.73, "HISS": -2.33, "HSE06, relaxed": -1.73}, "formation_energy_eV": {"r²SCAN": 3.46, "HSE06": 3.57, "DD-PBE0": 4.12, "HISS": 4.31, "HSE06, relaxed": 3.62}, "of_which_the_images'_correction_in_r²SCAN_eV": 0.11}, {"charge": "0", "starting_structures": "33, of which 7 went to another place or bonding", "trapped_electrons": {"of_the_highest_filled_level": "In with 4 O has 19% (and gains 0.61 e), Ga with 3 O has 17% (and gains 0.54 e)", "closest_of_those_metals": "In–Ga at 2.76 Å, against 3.31 in the perfect film"}, "film's_change": {"furthest_move": "Zn by 0.71 Å", "move_over_0.5_Å": "1 Zn", "bonds_broken": "1 Ga–O and 2 Zn–O", "bonds_made": "2 In–O and 1 Zn–O"}, "atoms_within_3.5_Å_xyz": "Ga -0.34 -1.30 1.04; In -1.48 0.13 -1.03; O 2.04 0.76 -0.98; In 1.05 2.14 0.17; O 1.04 -2.15 0.11; Ga 1.92 -1.09 -1.14; O -1.34 2.29 -0.02; O -0.25 -1.10 2.89; O 0.46 2.22 2.13; O -1.62 -2.10 -1.90; In -1.62 1.92 2.09; O -1.62 -2.73 0.83; O -2.75 0.20 2.14", "trapped_electrons'_Kohn–Sham_level_eV": {"r²SCAN": -0.86, "HSE06": -1.5, "DD-PBE0": -2.48, "HISS": -2.05, "HSE06, relaxed": -1.56}, "formation_energy_eV": {"r²SCAN": 3.67, "HSE06": 3.42, "DD-PBE0": 3.49, "HISS": 3.8, "HSE06, relaxed": 3.43}, "a_lower_form_one_hop_away": {"hop": "the vacancy moves", "barrier_in_r²SCAN_eV": 0.83, "formation_energy_eV": {"r²SCAN": 3.56, "HSE06": 3.36, "DD-PBE0": 3.42, "HISS": 3.72, "HSE06, relaxed": 3.37}}}], "level_(+2/0)_from_the_conduction_edge_eV": {"r²SCAN": 0.48, "HSE06": 0.23, "DD-PBE0": -0.23, "HISS": -0.07, "HSE06, relaxed": 0.19}, "that_level_with_the_lower_forms_one_hop_away_eV": {"r²SCAN": 0.42, "HSE06": 0.2, "DD-PBE0": -0.27, "HISS": -0.11, "HSE06, relaxed": 0.16}, "stable_charge_at_the_conduction_edge,_before_any_hop": {"r²SCAN": "+2", "HSE06": "+2", "DD-PBE0": "0", "HISS": "0", "HSE06, relaxed": "+2"}, "those_methods_agree_on_it": false, "levels_with_every_charge_at_the_chosen_site_eV": {"(+2/0)": {"r²SCAN": -0.18, "HSE06": -0.46, "DD-PBE0": -0.92, "HISS": -0.79, "HSE06, relaxed": -0.48}}, "note_on_the_runs": "A run of rough relaxations has up to four, with the time of all and the steps of the longest.", "run_times": ["rough r²SCAN relaxations of a search, in our DFT code, 23 runs (167 to 168 atoms): 57 to 574 s each on 8 vCPUs (AMD EPYC).", "relaxations with a learned potential, and not DFT, 2 runs (167 atoms): 3 s each on one shared H100.", "r²SCAN relaxation and single point, in our DFT code, 6 runs (167 to 168 atoms): 174 to 704 s each on 8 vCPUs (AMD EPYC).", "single points in HSE06, DD-PBE0, HISS, with the search for lower states, in our DFT code, 5 runs (167 to 168 atoms): 38 to 145 s each on one H200.", "HSE06 relaxation and single point, in our DFT code, 5 runs (167 to 168 atoms): 23 to 72 s each on one H200.", "rough r²SCAN relaxations of a search, in our DFT code (167 atoms): 484 s on 4 vCPUs (Intel Xeon).", "the molecule O₂ in each method, in our DFT code (2 atoms): 229 s on 8 vCPUs (AMD EPYC).", "r²SCAN force constants by finite differences, in our DFT code (168 atoms): 185 s on 8 vCPUs (AMD EPYC).", "single points in r²SCAN, HSE06, DD-PBE0, HISS, with the search for lower states, in our DFT code (168 atoms): 142 s on one H200.", "single points in HSE06, with the search for lower states, in our DFT code (168 atoms): 36 s on one H200."]}